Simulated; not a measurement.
{"formula": "RbKAg2Br4", "space_group": "I222", "property": "relaxed structure and formation energy", "method": {"name": "r²SCAN+rVV10", "program": "dft"}, "notes": ["A learned potential took the relaxation's first steps, and DFT finished it. No distortion of lower symmetry was looked for, except any that an order of spins or orbitals brings, so the crystal may be unstable against one.", "The hull is built from a list of measured and predicted phases of these elements, in the same method. Most of those were relaxed by a learned potential and then loosely by DFT, which in a few left the potential's cell as it was.", "In our tests the cohesive energies of 22 transition metals missed by 0.4 eV per atom on average, and a compound carries its elements' errors in proportion.", "The formation energy is relative to bcc Rb, bcc K, fcc Ag and solid Br₂.", "Our list of phases has no other structure of this formula, so none was compared.", "r²SCAN+rVV10 puts Cu's and Ag's filled d levels too high, so such a compound's gap is typically 1 to 2 eV too narrow, and can close."], "values": {"formation_energy_eV_per_atom": -1.166, "energy_above_hull_meV_per_atom": 48, "cohesive_energy_eV_per_atom": 2.92, "band_gap_eV": 1.88, "gap_is_direct": false, "least_direct_gap_eV": 2.62, "density_g_per_cm3": 4.35, "volume_Å3_per_atom": 31.48, "magnetic_order": "none", "dimensions_of_bonding": 3, "is_polar": false, "nearest_neighbours_Å": {"Ag–Br": 2.52, "K–Br": 3.26, "Rb–Br": 3.39}, "neighbours": {"Rb": "8 Br (4 at 3.39 and 4 at 3.54 Å) [distorted RbBr₈ cube]", "K": "8 Br (4 at 3.26 and 4 at 3.66 Å) [distorted KBr₈ cube]", "Ag": "4 Br (2 at 2.52 and 2 at 3.17 Å, the nearest two 166° apart) and 1 Ag at 2.98 Å [AgBr₄, all to one side, with angles of 88, 89, 152 and 166°]", "Br": "2 Ag at 2.52 and 3.17 Å, 2 K at 3.26 and 3.66 Å and 2 Rb at 3.39 and 3.54 Å"}, "lowest_mixture_of_other_formulas": [{"formula": "AgBr", "space_group": "Fm-3m", "share_of_atoms": 0.375, "formation_energy_eV_per_atom": -0.436, "structure_is_from": "the Materials Project"}, {"formula": "Rb2AgBr3", "space_group": "Pnma", "share_of_atoms": 0.375, "formation_energy_eV_per_atom": -1.481, "structure_is_from": "the Materials Project"}, {"formula": "KBr", "space_group": "Fm-3m", "share_of_atoms": 0.25, "formation_energy_eV_per_atom": -1.979, "structure_is_from": "the Materials Project"}], "energy_above_that_mixture_meV_per_atom": 48}, "structure": {"cell": {"a": 7.835, "b": 7.932, "c": 8.106}, "sites": [["Rb", "2a", 0, 0, 0], ["K", "2c", 0, 0, 0.5], ["Ag", "4j", 0, 0.5, 0.1836], ["Br", "8k", 0.2306, 0.282, 0.779]], "relaxed_in": "r²SCAN+rVV10", "before_relaxation": {"source": "a calculated one from the Alexandria database", "space_group": "I222", "cell": {"a": 7.995, "b": 8.202, "c": 8.705}, "sites": [["Rb", "2a", 0, 0, 0], ["K", "2c", 0, 0, 0.5], ["Ag", "4j", 0, 0.5, 0.1791], ["Br", "8k", 0.2292, 0.291, 0.793]]}}, "notes_on_the_results": {"notes": ["Through its 4 Br, Ag shares corners with 4 Ag (Ag–Br–Ag 172°). That count leaves out Rb and K.", "No moments survive from a start with parallel spins.", "The band gap is indirect, from the zone-boundary point k = (0, 0, 1) to Γ. The least direct gap lies at a point near k = (0, 0, 0.33). Here k is in the reciprocal axes of the conventional cell."], "on_the_method": {"known_error": "On compounds with a large volume per atom in our tests, it missed measured formation enthalpies by 0.06 eV per atom and volumes by 1.7% on average. Its competing phases and elements may have used any of our builds. Put on one zero, their energies agreed within 0.13 meV per atom in nine of ten, but about one magnetic run in fifty ended in another state."}}, "run_times": {"relaxation_and_ground_state": ["The learned potential PET-MAD, first guess at the structure, which DFT may not use (8 atoms): 8 s on 4 vCPUs (AMD EPYC).", "r²SCAN+rVV10 single point, 2 runs (8 atoms): 15 s (32 k-points, spin-polarised) and 24 s (192 k-points) on 4 vCPUs (Intel Xeon).", "r²SCAN+rVV10 relaxation (8 atoms, 32 k-points, 6 steps): 17 s on 4 vCPUs (Intel Xeon).", "r²SCAN+rVV10 single point with band energies, 2 runs (8 atoms, 32 k-points): 11 s (bands at 16 k-points) and 22 s (bands at 51 k-points) on 4 vCPUs (Intel Xeon).", "Together these used 6.5 vCPU-minutes."]}}